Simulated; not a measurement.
{"material": "Sc₂Pt on diamond(001)", "family": "contacts to diamond", "design": {"semiconductor": "diamond", "face": "(001)", "contact": "Sc2Pt", "termination": null}, "name": "Sc₂Pt on diamond(001)", "semiconductor": "diamond", "semiconductor_face": "(001)", "contact": "Sc2Pt", "contact_structure": "relaxed from COD 2106085", "contact_space_group": "Pnma", "spin": "none, so any magnetic order is left out", "terminating_element": null, "segregated_element": null, "method": "Periodic cells of alternating semiconductor and contact, each with two interfaces and its own orientation of the contact, which takes the strain. The learned potential PET-MAD chose each cell's endings and arrangement. Our DFT code then relaxed all but the semiconductor's middle in r²SCAN (PAW, 480 eV). A barrier joins r²SCAN's Fermi level to the bulk's HSE06 band edges through the electrostatic potential in that middle, with spin–orbit coupling in the valence edge. It and the interface energy are means of the cell's two interfaces. The interface energy is against the bulk semiconductor and the strained contact, whose strain energy is the learned potential's, at the chemical potentials given, which are in the middle of any range that is left free, and against the pure element for any added atoms. That with no reservoir has each cell at the potentials that favour it least, of those that the two crystals allow. A relaxation has settled once its forces are under 0.12 eV/Å and the next step promises under 0.03 eV, or once they are under 0.35 eV/Å and two steps have gained under 0.03 eV.", "check_against_measurements": {"summary": "This method failed its comparison with measurements on such contacts. Against published hole barriers of 38 contacts on bare or terminated diamond, it was 0.62 eV off (root mean square), and 0.31 eV too high on average. The difference between two contacts or terminations was 0.66 eV off, which ties with the 0.67 eV of predicting none. Compounds and interface energies are unchecked. That comparison came before terminated faces were made to keep their order, and a rerun of most of those cases was no better. The calculated gap is 5.30 eV, against a measured 5.47 (as quoted by Baumann and Nemanich, Journal of Applied Physics 83, 2072, 1998). So these values are this method's, and aren't known to be a real contact's.", "properties": {}}, "notes": ["with one cell, the barrier is that of the arrangement found, and another search could give a different one", "every interface is clean and at 0 K; the search lets the outer 3 to 4 Å of each crystal mix, which for a reactive metal can take up most or all of the contact, as that may be only 11 Å thick", "the search is short and can miss the lowest arrangement, and the barriers have no image lowering or band bending", "the k-mesh is shifted to leave out the zone's centre, so states at a band's very edge aren't sampled; a negative barrier means that the Fermi level lies in the band, and its size is rough", "VASP supplied the band edges' small steps from the k-mesh to the true extrema, and the spin–orbit shift"], "electron_barrier_eV": 4.07, "hole_barrier_eV": 1.23, "hse06_band_gap_eV": 5.3, "interface_energy_J_per_m2": 3.16, "interface_energy_with_no_reservoir_J_per_m2": 3.28, "values_are": "means over the cells", "cells_without_a_result": 0, "barrier_standard_error_eV": 0.14, "barrier_standard_error_is": "from the 0.14 eV by which such a contact's cells usually scatter", "chemical_potentials_against_the_elements_eV": {"C": 0.0, "Sc": -0.81, "Pt": -1.61}, "cells": [{"contact_face": "(001)", "contact_strains_percent": [2.0, -5.9], "area_angstrom2": 57.1, "formula": "C188Pt12Sc25", "electron_barrier_eV": 4.07, "hole_barrier_eV": 1.23, "interface_energy_J_per_m2": 3.16, "rough_electron_barriers_at_the_semiconductors_upper_and_lower_faces_from_the_field_in_its_middle_eV": [4.0, 4.14], "k_mesh": [4, 4, 1], "largest_force_eV_per_angstrom": 0.191, "relaxation_settled": true, "thickest_mixed_layer_angstrom": 0.0, "contact_atoms": 37, "contact_atoms_over_3.6_angstrom_from_the_semiconductors": 21, "structure_from_the_learned_potential": {"lattice_angstrom": [[-7.553, 0.0, 0.0], [-2.518, -7.553, 0.0], [-0.787, -3.039, 31.45]], "species": ["Sc", "Sc", "Pt", "Pt", "Sc", "Sc", "Pt", "Sc", "Pt", "Sc", "Sc", "Sc", "C", "C", "C", "C", "C", "C", "C", "C", "C", "C", "C", "C", "C", "C", "C", "C", "C", "C", "C", "C", "C", "C", "C", "C", "C", "C", "C", "C", "C", "C", "C", "C", "C", "C", "C", "C", "C", "C", "C", "C", "C", "C", "C", "C", "C", "C", "C", "C", "C", "C", "C", "C", "C", "C", "C", "C", "C", "C", "C", "C", "C", "C", "C", "C", "C", "C", "C", "C", "C", "C", "C", "C", "C", "C", "C", "C", "C", "C", "C", "C", "C", "C", "C", "C", "C", "C", "C", "C", "C", "C", "C", "C", "C", "C", "C", "C", "C", "C", "C", "C", "C", "C", "C", "C", "C", "C", "C", "C", "C", "C", "C", "C", "C", "C", "C", "C", "C", "C", "C", "C", "C", "C", "C", "C", "C", "C", "C", "C", "C", "C", "C", "C", "C", "C", "C", "C", "C", "C", "C", "C", "C", "C", "C", "C", "C", "C", "C", "C", "C", "C", "C", "C", "C", "C", "C", "C", "C", "C", "C", "C", "C", "C", "C", "C", "C", "C", "C", "C", "C", "C", "C", "C", "C", "C", "C", "C", "C", "C", "C", "C", "C", "C", "C", "C", "C", "C", "C", "C", "Sc", "Sc", "Sc", "Sc", "Sc", "Pt", "Sc", "Pt", "Sc", "Pt", "Pt", "Sc", "Sc", "Sc", "Sc", "Pt", "Pt", "Sc", "Sc", "Sc", "Sc", "Pt", "Pt", "Sc", "Sc"], "cartesian_positions_angstrom": [[-5.127, -1.068, -14.01], [-3.133, -4.062, -13.745], [-2.485, -1.379, -13.511], [-8.063, -5.417, -13.416], [-2.897, -7.194, -13.175], [-6.36, -3.832, -11.761], [-6.254, -1.146, -11.698], [-6.287, -7.109, -11.528], [-4.311, -5.374, -11.466], [-1.152, -2.15, -11.116], [-3.862, -2.454, -11.02], [-8.914, -5.352, -10.952], [-7.568, -3.784, -9.9], [-2.495, -3.688, -9.86], [-5.028, -3.781, -9.857], [-2.532, -0.814, -9.741], [-5.064, -0.757, -9.711], [-5.006, -6.7, -9.698], [-7.53, -0.754, -9.688], [-7.553, -6.714, -9.674], [-2.526, -6.756, -9.651], [-6.3, -3.794, -9.044], [-8.798, -3.768, -9.009], [-3.767, -3.766, -9.006], [-1.266, -1.164, -8.9], [-3.775, -1.162, -8.891], [-6.286, -6.382, -8.879], [-6.298, -1.132, -8.872], [-3.773, -6.4, -8.862], [-8.804, -6.38, -8.844], [-6.279, -2.48, -8.09], [-6.311, -5.06, -8.08], [-3.761, -5.062, -8.076], [-1.261, -2.48, -8.053], [-3.786, -2.49, -8.055], [-8.807, -5.053, -8.051], [-3.769, 0.003, -7.895], [-3.776, -7.558, -7.883], [-8.809, -7.546, -7.868], [-7.542, -2.503, -7.171], [-7.556, -5.041, -7.145], [-5.039, -5.047, -7.185], [-5.038, -2.511, -7.155], [-2.522, -2.513, -7.158], [-2.51, -5.036, -7.155], [-0.001, 0.005, -7.032], [-2.515, -0.008, -7.039], [-7.543, -7.547, -7.042], [-7.551, -3.765, -6.267], [-5.035, -3.789, -6.276], [-2.516, -3.776, -6.256], [-7.541, -6.28, -6.204], [-2.525, -6.276, -6.203], [-7.548, -1.269, -6.211], [-5.037, -6.278, -6.212], [-5.041, -1.267, -6.209], [-2.516, -1.275, -6.208], [-8.81, -3.774, -5.354], [-3.784, -3.775, -5.362], [-6.287, -3.777, -5.368], [-3.779, -6.281, -5.326], [-8.803, -6.28, -5.33], [-6.288, -6.282, -5.322], [-3.779, -1.28, -5.328], [-1.254, -1.268, -5.331], [-6.295, -1.273, -5.324], [-1.262, -2.512, -4.454], [-6.292, -5.029, -4.456], [-3.778, -2.525, -4.45], [-3.777, -7.55, -4.444], [-6.293, -2.528, -4.453], [-3.778, -5.032, -4.453], [-8.806, -7.549, -4.446], [-8.812, -5.039, -4.451], [-6.294, -7.557, -4.447], [-2.518, -5.036, -3.561], [-2.518, -2.518, -3.561], [-7.553, -5.036, -3.561], [-7.553, -2.518, -3.561], [-7.553, 0.0, -3.561], [-5.036, -5.036, -3.561], [-5.036, -2.518, -3.561], [-5.036, 0.0, -3.561], [-2.518, 0.0, -3.561], [-2.518, -3.777, -2.67], [-2.518, -1.259, -2.67], [-7.553, -3.777, -2.67], [-7.553, -1.259, -2.67], [-2.518, -6.294, -2.67], [-5.036, -3.777, -2.67], [-5.036, -1.259, -2.67], [-7.553, -6.294, -2.67], [-5.036, -6.294, -2.67], [-8.812, -6.294, -1.78], [-1.259, -3.777, -1.78], [-6.294, -6.294, -1.78], [-6.294, -3.777, -1.78], [-6.294, -1.259, -1.78], [-3.777, -6.294, -1.78], [-3.777, -3.777, -1.78], [-3.777, -1.259, -1.78], [-1.259, -1.259, -1.78], [-8.812, -5.036, -0.89], [-1.259, -2.518, -0.89], [-6.294, -5.036, -0.89], [-6.294, -2.518, -0.89], [-6.294, 0.0, -0.89], [-3.777, -5.036, -0.89], [-3.777, -2.518, -0.89], [-3.777, 0.0, -0.89], [-1.259, 0.0, -0.89], [-7.553, -7.553, 0.0], [-7.553, -5.036, 0.0], [-5.036, -7.553, 0.0], [-5.036, -5.036, 0.0], [-5.036, -2.518, 0.0], [-2.518, -7.553, 0.0], [-2.518, -5.036, 0.0], [-2.518, -2.518, 0.0], [-7.553, -2.518, 0.0], [-7.553, -6.294, 0.89], [-7.553, -3.777, 0.89], [-5.036, -6.294, 0.89], [-5.036, -3.777, 0.89], [-5.036, -1.259, 0.89], [-2.518, -6.294, 0.89], [-2.518, -3.777, 0.89], [-2.518, -1.259, 0.89], [-7.553, -1.259, 0.89], [-3.777, -1.259, 1.78], [-6.294, -6.294, 1.78], [-1.259, -1.259, 1.78], [-3.777, -6.294, 1.78], [-3.777, -3.777, 1.78], [-6.294, -1.259, 1.78], [-8.812, -6.294, 1.78], [-8.812, -3.777, 1.78], [-6.294, -3.777, 1.78], [-6.294, -7.553, 2.67], [-6.294, -5.036, 2.67], [-3.777, -7.553, 2.67], [-3.777, -5.036, 2.67], [-3.777, -2.518, 2.67], [-8.812, -7.553, 2.67], [-8.812, -5.036, 2.67], [-1.259, -2.518, 2.67], [-6.294, -2.518, 2.67], [-2.518, -2.518, 3.561], [-2.518, 0.0, 3.561], [-7.553, -2.518, 3.561], [-2.518, -7.553, 3.561], [-2.518, -5.036, 3.561], [-5.036, -2.518, 3.561], [-7.553, -7.553, 3.561], [-7.553, -5.036, 3.561], [-5.036, -5.036, 3.561], [-7.563, -1.253, 4.434], [-7.549, -3.78, 4.442], [-7.543, -6.295, 4.443], [-2.525, -6.292, 4.448], [-5.036, -1.268, 4.45], [-2.532, -3.768, 4.459], [-2.521, -1.245, 4.462], [-5.025, -3.791, 4.458], [-5.028, -6.297, 4.482], [-8.807, -6.293, 5.284], [-6.316, -1.27, 5.3], [-8.808, -3.758, 5.308], [-1.255, -1.233, 5.34], [-6.292, -3.813, 5.327], [-3.782, -1.252, 5.363], [-6.296, -6.295, 5.376], [-3.783, -3.78, 5.393], [-3.761, -6.286, 5.395], [-6.296, 0.007, 6.145], [-8.807, -5.036, 6.138], [-6.316, -2.589, 6.18], [-1.237, -2.457, 6.196], [-3.79, -2.521, 6.274], [-3.81, -0.004, 6.276], [-1.237, 0.006, 6.28], [-6.303, -5.033, 6.29], [-3.754, -5.034, 6.335], [-5.137, -2.438, 7.034], [-7.55, -2.52, 7.11], [-7.636, -5.03, 7.116], [-7.643, -7.528, 7.13], [-2.429, -2.491, 7.146], [-7.457, 0.012, 7.136], [-2.398, -5.044, 7.142], [-2.53, -0.033, 7.208], [-5.035, -5.101, 7.211], [-5.494, -1.284, 7.892], [-7.946, -3.768, 7.931], [-2.037, -3.79, 7.932], [-7.115, -1.283, 7.937], [-7.964, -6.278, 7.989], [-9.606, -6.277, 7.982], [-5.112, -6.311, 8.049], [-2.496, -1.305, 8.095], [-4.021, -2.969, 8.724], [-6.287, -4.798, 9.159], [-3.597, -7.357, 9.251], [-3.989, -0.14, 9.405], [-1.19, -2.748, 9.771], [-6.377, -1.339, 10.091], [-8.877, -6.116, 10.287], [-3.453, -4.629, 10.708], [-5.101, -2.903, 11.852], [-7.204, -4.739, 11.807], [-2.785, -1.332, 11.829], [-4.776, -6.184, 12.268], [-7.715, -1.345, 12.37], [-2.098, -3.987, 12.934], [-5.026, 0.241, 13.232], [-4.648, -2.451, 14.456], [-2.465, -6.731, 14.059], [-2.26, -0.801, 14.521], [-6.856, -4.24, 14.369], [-3.862, -4.898, 15.336], [-6.905, -1.384, 15.581], [-1.534, -3.153, 15.622], [-6.121, -6.452, 15.831], [-3.905, -1.544, 17.001], [-8.606, -5.877, 16.713]]}, "structure_relaxed_in_r2scan": {"lattice_angstrom": [[-7.553, 0.0, 0.0], [-2.518, -7.553, 0.0], [-0.845, -2.903, 31.457]], "species": ["Sc", "Sc", "Pt", "Pt", "Sc", "Sc", "Pt", "Sc", "Pt", "Sc", "Sc", "Sc", "C", "C", "C", "C", "C", "C", "C", "C", "C", "C", "C", "C", "C", "C", "C", "C", "C", "C", "C", "C", "C", "C", "C", "C", "C", "C", "C", "C", "C", "C", "C", "C", "C", "C", "C", "C", "C", "C", "C", "C", "C", "C", "C", "C", "C", "C", "C", "C", "C", "C", "C", "C", "C", "C", "C", "C", "C", "C", "C", "C", "C", "C", "C", "C", "C", "C", "C", "C", "C", "C", "C", "C", "C", "C", "C", "C", "C", "C", "C", "C", "C", "C", "C", "C", "C", "C", "C", "C", "C", "C", "C", "C", "C", "C", "C", "C", "C", "C", "C", "C", "C", "C", "C", "C", "C", "C", "C", "C", "C", "C", "C", "C", "C", "C", "C", "C", "C", "C", "C", "C", "C", "C", "C", "C", "C", "C", "C", "C", "C", "C", "C", "C", "C", "C", "C", "C", "C", "C", "C", "C", "C", "C", "C", "C", "C", "C", "C", "C", "C", "C", "C", "C", "C", "C", "C", "C", "C", "C", "C", "C", "C", "C", "C", "C", "C", "C", "C", "C", "C", "C", "C", "C", "C", "C", "C", "C", "C", "C", "C", "C", "C", "C", "C", "C", "C", "C", "C", "C", "Sc", "Sc", "Sc", "Sc", "Sc", "Pt", "Sc", "Pt", "Sc", "Pt", "Pt", "Sc", "Sc", "Sc", "Sc", "Pt", "Pt", "Sc", "Sc", "Sc", "Sc", "Pt", "Pt", "Sc", "Sc"], "cartesian_positions_angstrom": [[-5.06, -1.09, -13.992], [-3.025, -4.054, -13.806], [-2.419, -1.364, -13.528], [-8.04, -5.413, -13.401], [-2.777, -7.253, -13.197], [-6.342, -3.844, -11.705], [-6.172, -1.195, -11.657], [-6.295, -7.181, -11.467], [-4.274, -5.454, -11.766], [-1.129, -2.109, -11.073], [-3.813, -2.563, -11.05], [-8.948, -5.351, -10.96], [-7.583, -3.772, -9.891], [-2.479, -3.714, -9.851], [-5.045, -3.778, -9.854], [-2.541, -0.844, -9.732], [-5.055, -0.79, -9.701], [-5.016, -6.701, -9.71], [-7.522, -0.764, -9.7], [-7.555, -6.723, -9.677], [-2.527, -6.751, -9.685], [-6.303, -3.799, -9.039], [-8.804, -3.77, -8.98], [-3.776, -3.779, -9.002], [-1.265, -1.166, -8.886], [-3.779, -1.172, -8.882], [-6.288, -6.382, -8.883], [-6.296, -1.14, -8.866], [-3.776, -6.395, -8.889], [-8.81, -6.388, -8.844], [-6.293, -2.485, -8.091], [-6.298, -5.061, -8.081], [-3.77, -5.064, -8.085], [-1.256, -2.489, -8.053], [-3.783, -2.5, -8.06], [-8.81, -5.053, -8.046], [-3.774, -0.002, -7.899], [-3.782, -7.557, -7.899], [-8.81, -7.549, -7.872], [-7.547, -2.506, -7.166], [-7.549, -5.041, -7.159], [-5.035, -5.042, -7.175], [-5.041, -2.508, -7.166], [-2.52, -2.512, -7.156], [-2.519, -5.046, -7.159], [-0.003, -0.002, -7.045], [-2.518, -0.004, -7.05], [-7.55, -7.552, -7.042], [-7.549, -3.774, -6.269], [-5.036, -3.776, -6.277], [-2.521, -3.78, -6.266], [-7.547, -6.279, -6.211], [-2.518, -6.284, -6.21], [-7.556, -1.27, -6.211], [-5.036, -6.281, -6.218], [-5.035, -1.271, -6.209], [-2.519, -1.274, -6.213], [-8.811, -3.776, -5.365], [-3.78, -3.777, -5.364], [-6.291, -3.775, -5.366], [-3.777, -6.279, -5.334], [-8.809, -6.278, -5.331], [-6.292, -6.277, -5.33], [-3.775, -1.273, -5.33], [-1.262, -1.275, -5.329], [-6.298, -1.272, -5.331], [-1.259, -2.525, -4.451], [-6.294, -5.027, -4.452], [-3.777, -2.524, -4.452], [-3.777, -7.552, -4.45], [-6.294, -2.522, -4.452], [-3.778, -5.03, -4.452], [-8.812, -7.552, -4.449], [-8.812, -5.028, -4.452], [-6.294, -7.552, -4.449], [-2.518, -5.036, -3.561], [-2.518, -2.518, -3.561], [-7.553, -5.036, -3.561], [-7.553, -2.518, -3.561], [-7.553, 0.0, -3.561], [-5.036, -5.036, -3.561], [-5.036, -2.518, -3.561], [-5.036, 0.0, -3.561], [-2.518, 0.0, -3.561], [-2.518, -3.777, -2.67], [-2.518, -1.259, -2.67], [-7.553, -3.777, -2.67], [-7.553, -1.259, -2.67], [-2.518, -6.294, -2.67], [-5.036, -3.777, -2.67], [-5.036, -1.259, -2.67], [-7.553, -6.294, -2.67], [-5.036, -6.294, -2.67], [-8.812, -6.294, -1.78], [-1.259, -3.777, -1.78], [-6.294, -6.294, -1.78], [-6.294, -3.777, -1.78], [-6.294, -1.259, -1.78], [-3.777, -6.294, -1.78], [-3.777, -3.777, -1.78], [-3.777, -1.259, -1.78], [-1.259, -1.259, -1.78], [-8.812, -5.036, -0.89], [-1.259, -2.518, -0.89], [-6.294, -5.036, -0.89], [-6.294, -2.518, -0.89], [-6.294, 0.0, -0.89], [-3.777, -5.036, -0.89], [-3.777, -2.518, -0.89], [-3.777, 0.0, -0.89], [-1.259, 0.0, -0.89], [-7.553, -7.553, 0.0], [-7.553, -5.036, 0.0], [-5.036, -7.553, 0.0], [-5.036, -5.036, 0.0], [-5.036, -2.518, 0.0], [-2.518, -7.553, 0.0], [-2.518, -5.036, 0.0], [-2.518, -2.518, 0.0], [-7.553, -2.518, 0.0], [-7.553, -6.294, 0.89], [-7.553, -3.777, 0.89], [-5.036, -6.294, 0.89], [-5.036, -3.777, 0.89], [-5.036, -1.259, 0.89], [-2.518, -6.294, 0.89], [-2.518, -3.777, 0.89], [-2.518, -1.259, 0.89], [-7.553, -1.259, 0.89], [-3.777, -1.259, 1.78], [-6.294, -6.294, 1.78], [-1.259, -1.259, 1.78], [-3.777, -6.294, 1.78], [-3.777, -3.777, 1.78], [-6.294, -1.259, 1.78], [-8.812, -6.294, 1.78], [-8.812, -3.777, 1.78], [-6.294, -3.777, 1.78], [-6.294, -7.553, 2.67], [-6.294, -5.036, 2.67], [-3.777, -7.553, 2.67], [-3.777, -5.036, 2.67], [-3.777, -2.518, 2.67], [-8.812, -7.553, 2.67], [-8.812, -5.036, 2.67], [-1.259, -2.518, 2.67], [-6.294, -2.518, 2.67], [-2.518, -2.518, 3.561], [-2.518, 0.0, 3.561], [-7.553, -2.518, 3.561], [-2.518, -7.553, 3.561], [-2.518, -5.036, 3.561], [-5.036, -2.518, 3.561], [-7.553, -7.553, 3.561], [-7.553, -5.036, 3.561], [-5.036, -5.036, 3.561], [-7.562, -1.252, 4.43], [-7.552, -3.783, 4.436], [-7.542, -6.298, 4.442], [-2.52, -6.294, 4.445], [-5.042, -1.268, 4.448], [-2.524, -3.77, 4.457], [-2.521, -1.244, 4.458], [-5.035, -3.792, 4.46], [-5.032, -6.294, 4.482], [-8.806, -6.294, 5.286], [-6.317, -1.274, 5.3], [-8.806, -3.758, 5.31], [-1.251, -1.225, 5.336], [-6.3, -3.813, 5.332], [-3.781, -1.255, 5.362], [-6.297, -6.302, 5.382], [-3.782, -3.783, 5.381], [-3.762, -6.285, 5.389], [-6.293, -0.003, 6.143], [-8.809, -5.038, 6.135], [-6.32, -2.588, 6.178], [-1.237, -2.453, 6.19], [-3.794, -2.516, 6.258], [-3.802, -0.012, 6.284], [-1.232, 0.006, 6.285], [-6.299, -5.038, 6.289], [-3.757, -5.031, 6.332], [-5.138, -2.446, 7.04], [-7.55, -2.518, 7.105], [-7.644, -5.032, 7.106], [-7.64, -7.537, 7.125], [-2.43, -2.498, 7.134], [-7.45, 0.004, 7.134], [-2.404, -5.04, 7.14], [-2.529, -0.037, 7.211], [-5.031, -5.091, 7.22], [-5.485, -1.288, 7.891], [-7.966, -3.762, 7.928], [-2.048, -3.782, 7.928], [-7.104, -1.285, 7.936], [-7.972, -6.28, 7.976], [-9.598, -6.279, 7.981], [-5.096, -6.328, 8.069], [-2.487, -1.319, 8.098], [-4.036, -3.046, 8.701], [-6.299, -4.803, 9.085], [-3.607, -7.3, 9.254], [-3.995, -0.189, 9.361], [-1.252, -2.729, 9.764], [-6.385, -1.316, 10.077], [-8.842, -6.106, 10.305], [-3.428, -4.609, 10.717], [-5.042, -2.79, 11.863], [-7.165, -4.545, 11.742], [-2.785, -1.218, 11.859], [-4.806, -6.104, 12.238], [-7.728, -1.249, 12.331], [-2.059, -3.896, 12.886], [-5.028, 0.381, 13.287], [-4.601, -2.27, 14.464], [-2.48, -6.624, 14.06], [-2.224, -0.689, 14.539], [-6.824, -4.077, 14.341], [-3.852, -4.725, 15.318], [-6.858, -1.253, 15.597], [-1.481, -3.05, 15.599], [-6.076, -6.284, 15.794], [-3.848, -1.363, 17.149], [-8.586, -5.741, 16.685]]}}], "notes_on_the_results": {"notes": ["the search could add or remove atoms at the chemical potentials given, as if from a reservoir, and the interface energy includes what that gained; had the two crystals been their only source, with pure elements left over, the same cells would give 3.28 J/m², or less if those elements reacted in turn"]}, "run_times": ["structure search with the learned potential PET-MAD (225 atoms): 1,882 s on 16 vCPUs (AMD EPYC).", "r²SCAN relaxation in our DFT code (225 atoms): 531 s on 16 vCPUs (Intel Xeon).", "r²SCAN single point in our DFT code (225 atoms): 576 s on 16 vCPUs (AMD EPYC)."]}